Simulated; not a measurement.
{"material": "amorphous SiTiO₄ on GaN", "family": "amorphous insulators on GaN and silicon carbide", "design": {"channel": "GaN", "host": "Si", "guest": "Ti", "share": 0.5, "nitrogen": 0}, "what": "one periodic stack of amorphous SiTiO₄ and GaN(0001), with two interfaces", "formula": "Ga120Ti19H18N120O85Si19", "method": "Quenched from the melt with the learned potential PET-MAD, and partly relaxed in r²SCAN with the channel's inner planes held. The barriers use this stack's line-up, HSE06 edges for the channel, and dielectric-dependent PBE0 edges for the vibrating glass. The channel is two mirrored halves, whose backs are capped with hydrogen and face each other across a gap.", "check_against_measurements": {"summary": "Barriers for holes were compared with 18 photoemission values from three groups, mostly of simple oxides on GaN. A change of insulator within one group's values was 0.63 eV off, against 1.03 eV for predicting no change, but among the metal oxides alone it was hardly better than predicting no change. Barriers for electrons failed the same check (1.6 eV off, no better than no change), and oxynitrides, the interface's own dipole and the other properties are unchecked.", "properties": {"barrier for holes": {"bar": "missed, with an error in a change of 0.63 eV, where 0.5 was allowed and predicting no change gives 1.03", "least_change_taken_as_resolved": "0.65 eV"}}, "failed": {"barrier for electrons": "an error in a change of 1.63 eV, against a bar of 0.50 and 1.60 for predicting no change"}}, "known_limit": "Against 12 measured cases on GaN and SiC, ten of this method's conduction edges were within about 0.8 eV, as often high as low. MgO's was about 3 eV too low, and that of an oxide of Al and Ti 1.5 eV too high. So a change in the barrier for electrons between insulators was no better than predicting none.", "caveats": ["By our own rule, a cell is partly crystallised if its cations' strongest Bragg peak is over half a perfect crystal's. Glassy ones have 0.15 to 0.4 of it, and some lie between.", "The hybrid's gaps of these glasses can miss those of real films by about 2 eV either way. Silica's is 9.9 eV against a measured 8.9 (Afanas'ev and Stesmans, 2000), and MgO's barriers on GaN are 2.3 eV for holes and 0.1 for electrons, against a measured 1.2 and 2.8 (Supardan and colleagues, 2019)."], "against_photoemission": "This very pair wasn't compared. In the check's SiO₂ on GaN, the barrier for holes is within 0.1 eV of the median of 2 series of measurements (whose values span 1.2 eV). In the check's TiO₂ on GaN, the insulator's conduction edge over the channel's valence edge is 0.53 eV above one group's measured value, and the barrier for holes is 0.34 eV above one group's measured value. This design may miss by another amount.", "quench_ps": 13.8, "partly_crystallised": false, "strongest_bragg_peak_of_the_cations": 0.274, "barriers_ev": {"electrons": 1.698, "holes": 1.729}, "r2scan_gap_at_one_k_point_ev": 2.381, "largest_force_left_ev_angstrom": 0.464, "structure_from_learned_potential": {"lattice_angstrom": [[9.567, 5.524, 0.0], [-9.567, 5.524, 0.0], [0.0, 0.0, 47.908]], "sites_fractional": [["Ga", 0.9908, 0.4985, 0.5848], ["Ga", 0.1631, 0.8347, 0.5844], ["Ga", 0.9971, 0.0099, 0.5855], ["Ga", 0.158, 0.3265, 0.5802], ["Ga", 0.3183, 0.6602, 0.5863], ["Ga", 0.3229, 0.1615, 0.5873], ["Ga", 0.4951, 0.4959, 0.5862], ["Ga", 0.6591, 0.8299, 0.5792], ["Ga", 0.4937, 0.0015, 0.5845], ["Ga", 0.6549, 0.3293, 0.5875], ["Ga", 0.8329, 0.6707, 0.5868], ["Ga", 0.8255, 0.1693, 0.587], ["N", 0.1591, 0.6646, 0.5708], ["N", 0.3275, 0.0005, 0.5716], ["N", 0.164, 0.1665, 0.5697], ["N", 0.3278, 0.4978, 0.5731], ["N", 0.4897, 0.8272, 0.573], ["N", 0.4884, 0.3282, 0.5722], ["N", 0.6624, 0.6648, 0.5723], ["N", 0.8242, 0.0007, 0.5728], ["N", 0.6607, 0.1677, 0.5718], ["N", 0.8227, 0.499, 0.573], ["N", 0.9963, 0.8403, 0.5728], ["N", 0.9941, 0.332, 0.5721], ["Ga", 0.1657, 0.6664, 0.531], ["Ga", 0.3323, 0.0008, 0.5314], ["Ga", 0.1677, 0.1661, 0.5301], ["Ga", 0.334, 0.5006, 0.5314], ["Ga", 0.497, 0.8328, 0.531], ["Ga", 0.4983, 0.3316, 0.532], ["Ga", 0.6667, 0.6648, 0.531], ["Ga", 0.834, 0.002, 0.5311], ["Ga", 0.6661, 0.1678, 0.5317], ["Ga", 0.831, 0.4994, 0.5321], ["Ga", 0.9998, 0.8343, 0.5319], ["Ga", 0.9984, 0.3334, 0.531], ["N", 0.0, 0.5, 0.5181], ["N", 0.1667, 0.8333, 0.5181], ["N", 0.0, 0.0, 0.5181], ["N", 0.1667, 0.3333, 0.5181], ["N", 0.3333, 0.6667, 0.5181], ["N", 0.3333, 0.1667, 0.5181], ["N", 0.5, 0.5, 0.5181], ["N", 0.6667, 0.8333, 0.5181], ["N", 0.5, 0.0, 0.5181], ["N", 0.6667, 0.3333, 0.5181], ["N", 0.8333, 0.6667, 0.5181], ["N", 0.8333, 0.1667, 0.5181], ["Ga", 0.0, 0.5, 0.4772], ["Ga", 0.1667, 0.8333, 0.4772], ["Ga", 0.0, 0.0, 0.4772], ["Ga", 0.1667, 0.3333, 0.4772], ["Ga", 0.3333, 0.6667, 0.4772], ["Ga", 0.3333, 0.1667, 0.4772], ["Ga", 0.5, 0.5, 0.4772], ["Ga", 0.6667, 0.8333, 0.4772], ["Ga", 0.5, 0.0, 0.4772], ["Ga", 0.6667, 0.3333, 0.4772], ["Ga", 0.8333, 0.6667, 0.4772], ["Ga", 0.8333, 0.1667, 0.4772], ["N", 0.1667, 0.6667, 0.4639], ["N", 0.3333, 1.0, 0.4639], ["N", 0.1667, 0.1667, 0.4639], ["N", 0.3333, 0.5, 0.4639], ["N", 0.5, 0.8333, 0.4639], ["N", 0.5, 0.3333, 0.4639], ["N", 0.6667, 0.6667, 0.4639], ["N", 0.8333, 1.0, 0.4639], ["N", 0.6667, 0.1667, 0.4639], ["N", 0.8333, 0.5, 0.4639], ["N", 0.0, 0.8333, 0.4639], ["N", 1.0, 0.3333, 0.4639], ["Ga", 0.1667, 0.6667, 0.423], ["Ga", 0.3333, 1.0, 0.423], ["Ga", 0.1667, 0.1667, 0.423], ["Ga", 0.3333, 0.5, 0.423], ["Ga", 0.5, 0.8333, 0.423], ["Ga", 0.5, 0.3333, 0.423], ["Ga", 0.6667, 0.6667, 0.423], ["Ga", 0.8333, 1.0, 0.423], ["Ga", 0.6667, 0.1667, 0.423], ["Ga", 0.8333, 0.5, 0.423], ["Ga", 0.0, 0.8333, 0.423], ["Ga", 1.0, 0.3333, 0.423], ["N", 0.0, 0.5, 0.4097], ["N", 0.1667, 0.8333, 0.4097], ["N", 0.0, 0.0, 0.4097], ["N", 0.1667, 0.3333, 0.4097], ["N", 0.3333, 0.6667, 0.4097], ["N", 0.3333, 0.1667, 0.4097], ["N", 0.5, 0.5, 0.4097], ["N", 0.6667, 0.8333, 0.4097], ["N", 0.5, 0.0, 0.4097], ["N", 0.6667, 0.3333, 0.4097], ["N", 0.8333, 0.6667, 0.4097], ["N", 0.8333, 0.1667, 0.4097], ["Ga", 0.0, 0.5, 0.3688], ["Ga", 0.1667, 0.8333, 0.3688], ["Ga", 0.0, 0.0, 0.3688], ["Ga", 0.1667, 0.3333, 0.3688], ["Ga", 0.3333, 0.6667, 0.3688], ["Ga", 0.3333, 0.1667, 0.3688], ["Ga", 0.5, 0.5, 0.3688], ["Ga", 0.6667, 0.8333, 0.3688], ["Ga", 0.5, 0.0, 0.3688], ["Ga", 0.6667, 0.3333, 0.3688], ["Ga", 0.8333, 0.6667, 0.3688], ["Ga", 0.8333, 0.1667, 0.3688], ["N", 0.1667, 0.6667, 0.3554], ["N", 0.3333, 1.0, 0.3554], ["N", 0.1667, 0.1667, 0.3554], ["N", 0.3333, 0.5, 0.3554], ["N", 0.5, 0.8333, 0.3554], ["N", 0.5, 0.3333, 0.3554], ["N", 0.6667, 0.6667, 0.3554], ["N", 0.8333, 1.0, 0.3554], ["N", 0.6667, 0.1667, 0.3554], ["N", 0.8333, 0.5, 0.3554], ["N", 0.0, 0.8333, 0.3554], ["N", 1.0, 0.3333, 0.3554], ["H", 0.3333, 1.0, 0.3342], ["H", 0.1667, 0.1667, 0.3342], ["H", 0.3333, 0.5, 0.3342], ["H", 0.5, 0.8333, 0.3342], ["H", 0.6667, 0.6667, 0.3342], ["H", 0.6667, 0.1667, 0.3342], ["H", 0.8333, 0.5, 0.3342], ["H", 0.0, 0.8333, 0.3342], ["H", 1.0, 0.3333, 0.3342], ["Ga", 0.9983, 0.4962, 0.0014], ["Ga", 0.1646, 0.8304, 0.0008], ["Ga", 0.9988, 0.9959, 0.9987], ["Ga", 0.1645, 0.3327, 0.0006], ["Ga", 0.3343, 0.6625, 0.0017], ["Ga", 0.3365, 0.1629, 0.0015], ["Ga", 0.4972, 0.4913, 0.0002], ["Ga", 0.6698, 0.8329, 0.001], ["Ga", 0.4969, 0.9922, 0.9983], ["Ga", 0.6696, 0.3323, 0.0006], ["Ga", 0.8347, 0.6609, 0.998], ["Ga", 0.836, 0.1644, 0.9996], ["N", 0.1675, 0.6651, 0.0132], ["N", 0.3336, 0.9955, 0.0138], ["N", 0.1678, 0.1645, 0.0119], ["N", 0.334, 0.4951, 0.0141], ["N", 0.501, 0.8311, 0.014], ["N", 0.5005, 0.3295, 0.0146], ["N", 0.666, 0.661, 0.0116], ["N", 0.8358, 0.9986, 0.0136], ["N", 0.6645, 0.1605, 0.0117], ["N", 0.8332, 0.4981, 0.0141], ["N", 0.9973, 0.8294, 0.013], ["N", 0.9995, 0.3302, 0.0152], ["Ga", 0.1666, 0.6664, 0.0542], ["Ga", 0.334, 0.9993, 0.0543], ["Ga", 0.1665, 0.1663, 0.0536], ["Ga", 0.3335, 0.499, 0.0545], ["Ga", 0.5004, 0.8338, 0.0543], ["Ga", 0.5003, 0.3331, 0.0547], ["Ga", 0.667, 0.6657, 0.0534], ["Ga", 0.8343, 0.0006, 0.054], ["Ga", 0.6664, 0.1655, 0.0533], ["Ga", 0.8333, 0.5001, 0.0543], ["Ga", 0.9991, 0.8328, 0.0537], ["Ga", 0.9998, 0.3328, 0.0548], ["N", 0.0, 0.5, 0.0676], ["N", 0.1667, 0.8333, 0.0676], ["N", 0.0, 0.0, 0.0676], ["N", 0.1667, 0.3333, 0.0676], ["N", 0.3333, 0.6667, 0.0676], ["N", 0.3333, 0.1667, 0.0676], ["N", 0.5, 0.5, 0.0676], ["N", 0.6667, 0.8333, 0.0676], ["N", 0.5, 0.0, 0.0676], ["N", 0.6667, 0.3333, 0.0676], ["N", 0.8333, 0.6667, 0.0676], ["N", 0.8333, 0.1667, 0.0676], ["Ga", 0.0, 0.5, 0.1084], ["Ga", 0.1667, 0.8333, 0.1084], ["Ga", 0.0, 0.0, 0.1084], ["Ga", 0.1667, 0.3333, 0.1084], ["Ga", 0.3333, 0.6667, 0.1084], ["Ga", 0.3333, 0.1667, 0.1084], ["Ga", 0.5, 0.5, 0.1084], ["Ga", 0.6667, 0.8333, 0.1084], ["Ga", 0.5, 0.0, 0.1084], ["Ga", 0.6667, 0.3333, 0.1084], ["Ga", 0.8333, 0.6667, 0.1084], ["Ga", 0.8333, 0.1667, 0.1084], ["N", 0.1667, 0.6667, 0.1218], ["N", 0.3333, 1.0, 0.1218], ["N", 0.1667, 0.1667, 0.1218], ["N", 0.3333, 0.5, 0.1218], ["N", 0.5, 0.8333, 0.1218], ["N", 0.5, 0.3333, 0.1218], ["N", 0.6667, 0.6667, 0.1218], ["N", 0.8333, 1.0, 0.1218], ["N", 0.6667, 0.1667, 0.1218], ["N", 0.8333, 0.5, 0.1218], ["N", 0.0, 0.8333, 0.1218], ["N", 1.0, 0.3333, 0.1218], ["Ga", 0.1667, 0.6667, 0.1626], ["Ga", 0.3333, 1.0, 0.1626], ["Ga", 0.1667, 0.1667, 0.1626], ["Ga", 0.3333, 0.5, 0.1626], ["Ga", 0.5, 0.8333, 0.1626], ["Ga", 0.5, 0.3333, 0.1626], ["Ga", 0.6667, 0.6667, 0.1626], ["Ga", 0.8333, 1.0, 0.1626], ["Ga", 0.6667, 0.1667, 0.1626], ["Ga", 0.8333, 0.5, 0.1626], ["Ga", 0.0, 0.8333, 0.1626], ["Ga", 1.0, 0.3333, 0.1626], ["N", 0.0, 0.5, 0.176], ["N", 0.1667, 0.8333, 0.176], ["N", 0.0, 0.0, 0.176], ["N", 0.1667, 0.3333, 0.176], ["N", 0.3333, 0.6667, 0.176], ["N", 0.3333, 0.1667, 0.176], ["N", 0.5, 0.5, 0.176], ["N", 0.6667, 0.8333, 0.176], ["N", 0.5, 0.0, 0.176], ["N", 0.6667, 0.3333, 0.176], ["N", 0.8333, 0.6667, 0.176], ["N", 0.8333, 0.1667, 0.176], ["Ga", 0.0, 0.5, 0.2168], ["Ga", 0.1667, 0.8333, 0.2168], ["Ga", 0.0, 0.0, 0.2168], ["Ga", 0.1667, 0.3333, 0.2168], ["Ga", 0.3333, 0.6667, 0.2168], ["Ga", 0.3333, 0.1667, 0.2168], ["Ga", 0.5, 0.5, 0.2168], ["Ga", 0.6667, 0.8333, 0.2168], ["Ga", 0.5, 0.0, 0.2168], ["Ga", 0.6667, 0.3333, 0.2168], ["Ga", 0.8333, 0.6667, 0.2168], ["Ga", 0.8333, 0.1667, 0.2168], ["N", 0.1667, 0.6667, 0.2302], ["N", 0.3333, 1.0, 0.2302], ["N", 0.1667, 0.1667, 0.2302], ["N", 0.3333, 0.5, 0.2302], ["N", 0.5, 0.8333, 0.2302], ["N", 0.5, 0.3333, 0.2302], ["N", 0.6667, 0.6667, 0.2302], ["N", 0.8333, 1.0, 0.2302], ["N", 0.6667, 0.1667, 0.2302], ["N", 0.8333, 0.5, 0.2302], ["N", 0.0, 0.8333, 0.2302], ["N", 1.0, 0.3333, 0.2302], ["H", 0.3333, 1.0, 0.2515], ["H", 0.1667, 0.1667, 0.2515], ["H", 0.3333, 0.5, 0.2515], ["H", 0.5, 0.8333, 0.2515], ["H", 0.6667, 0.6667, 0.2515], ["H", 0.6667, 0.1667, 0.2515], ["H", 0.8333, 0.5, 0.2515], ["H", 0.0, 0.8333, 0.2515], ["H", 1.0, 0.3333, 0.2515], ["O", 0.1464, 0.1867, 0.6701], ["Ti", 0.365, 0.2828, 0.746], ["O", 0.5084, 0.2886, 0.9165], ["O", 0.1989, 0.0616, 0.9224], ["O", 0.5936, 0.0273, 0.7904], ["O", 0.9287, 0.7251, 0.7275], ["O", 0.0686, 0.2497, 0.8204], ["O", 0.6508, 0.0819, 0.6648], ["O", 0.2593, 0.1292, 0.6235], ["O", 0.666, 0.4864, 0.6672], ["O", 0.2083, 0.6631, 0.674], ["O", 0.2338, 0.5348, 0.8186], ["O", 0.3839, 0.9693, 0.6724], ["Si", 0.5058, 0.316, 0.9499], ["O", 0.0815, 0.4823, 0.8688], ["Ti", 0.3434, 0.5017, 0.9377], ["O", 0.7979, 0.3275, 0.7658], ["Ti", 0.9793, 0.1685, 0.7011], ["Ti", 0.483, 0.6363, 0.7353], ["O", 0.2242, 0.2462, 0.7704], ["O", 0.3691, 0.6543, 0.9642], ["O", 0.9943, 0.9914, 0.9611], ["O", 0.8457, 0.2723, 0.8325], ["O", 0.4799, 0.0019, 0.6212], ["Ti", 0.3505, 0.6491, 0.6587], ["Ti", 0.4769, 0.9136, 0.7637], ["Si", 0.5509, 0.4099, 0.6426], ["O", 0.3841, 0.1621, 0.9628], ["O", 0.9084, 0.1706, 0.6688], ["O", 0.511, 0.4056, 0.8684], ["O", 0.2004, 0.8719, 0.7125], ["Si", 0.0208, 0.9834, 0.929], ["Si", 0.356, 0.3566, 0.8573], ["O", 0.2452, 0.207, 0.8719], ["O", 0.9848, 0.5094, 0.6224], ["Si", 0.7981, 0.2099, 0.6549], ["O", 0.0752, 0.4049, 0.7589], ["O", 0.7919, 0.7659, 0.6745], ["Ti", 0.3805, 0.0459, 0.7053], ["O", 0.1623, 0.8082, 0.6217], ["Si", 0.6093, 0.3813, 0.8899], ["O", 0.006, 0.6025, 0.9093], ["Ti", 0.0643, 0.7088, 0.7056], ["O", 0.1545, 0.3676, 0.9626], ["Si", 0.7871, 0.602, 0.7421], ["O", 0.8143, 0.2197, 0.6219], ["O", 0.2421, 0.5982, 0.9127], ["Ti", 0.3143, 0.9769, 0.9421], ["Si", 0.6898, 0.24, 0.8423], ["O", 0.8748, 0.1938, 0.9625], ["Ti", 0.8796, 0.6483, 0.9241], ["O", 0.2803, 0.3418, 0.9171], ["Ti", 0.7597, 0.8086, 0.7083], ["O", 0.0333, 0.935, 0.6516], ["O", 0.5275, 0.7766, 0.7632], ["Ti", 0.1054, 0.6562, 0.6414], ["O", 0.7693, 0.557, 0.7747], ["O", 0.5453, 0.2153, 0.6989], ["O", 0.0046, 0.3593, 0.9181], ["O", 0.6737, 0.8603, 0.963], ["Si", 0.9026, 0.1798, 0.8158], ["O", 0.4586, 0.9473, 0.9595], ["O", 0.7441, 0.4646, 0.7239], ["O", 0.6845, 0.6678, 0.7375], ["Ti", 0.2333, 0.3568, 0.7992], ["Si", 0.1922, 0.1886, 0.9037], ["O", 0.0163, 0.1104, 0.6182], ["Si", 0.1451, 0.4769, 0.7284], ["O", 0.51, 0.5069, 0.624], ["O", 0.1757, 0.8597, 0.9624], ["O", 0.6523, 0.3534, 0.9633], ["O", 0.348, 0.3394, 0.8237], ["O", 0.4246, 0.4396, 0.7242], ["Si", 0.1201, 0.0956, 0.6409], ["O", 0.5069, 0.2843, 0.765], ["O", 0.6761, 0.3004, 0.8726], ["Ti", 0.5224, 0.8023, 0.9436], ["O", 0.4991, 0.8198, 0.6538], ["Si", 0.5023, 0.9698, 0.6523], ["O", 0.2985, 0.167, 0.716], ["O", 0.8968, 0.9859, 0.7131], ["O", 0.0535, 0.5471, 0.7188], ["O", 0.9846, 0.692, 0.6681], ["Ti", 0.3119, 0.3342, 0.6873], ["Si", 0.9981, 0.3425, 0.9519], ["O", 0.3586, 0.5042, 0.6739], ["O", 0.4552, 0.4283, 0.9615], ["O", 0.5005, 0.635, 0.9251], ["O", 0.2912, 0.8925, 0.9083], ["O", 0.8397, 0.7069, 0.6238], ["Si", 0.9088, 0.2787, 0.7578], ["O", 0.8231, 0.348, 0.6715], ["Si", 0.6226, 0.9731, 0.8206], ["O", 0.3221, 0.7872, 0.7829], ["Ti", 0.3904, 0.6793, 0.7969], ["O", 0.8826, 0.2148, 0.7266], ["O", 0.5921, 0.0682, 0.843], ["O", 0.9882, 0.474, 0.9639], ["Ti", 0.6961, 0.3742, 0.6907], ["O", 0.3164, 0.4762, 0.8647], ["O", 0.144, 0.3488, 0.71], ["O", 0.0225, 0.1063, 0.9089], ["Ti", 0.3478, 0.7789, 0.8947], ["O", 0.416, 0.3086, 0.6627], ["O", 0.5263, 0.8038, 0.8211], ["Ti", 0.6765, 0.3673, 0.7817], ["O", 0.2686, 0.6204, 0.6238], ["O", 0.5208, 0.8644, 0.9075], ["Si", 0.0741, 0.5076, 0.9022], ["O", 0.3808, 0.5244, 0.7792], ["O", 0.458, 0.9966, 0.7336], ["Si", 0.9097, 0.7747, 0.6531], ["O", 0.889, 0.1707, 0.7819], ["O", 0.7256, 0.5255, 0.9039], ["O", 0.6461, 0.3156, 0.8182], ["O", 0.3098, 0.7155, 0.8591], ["O", 0.603, 0.3235, 0.6237], ["O", 0.9392, 0.8309, 0.9151], ["O", 0.5752, 0.7663, 0.7081], ["Si", 0.2305, 0.5481, 0.8525], ["O", 0.7872, 0.0188, 0.8245], ["O", 0.8493, 0.6503, 0.9602], ["O", 0.3055, 0.6017, 0.7297]]}, "structure_after_r2scan": {"lattice_angstrom": [[9.567, 5.524, 0.0], [-9.567, 5.524, 0.0], [0.0, 0.0, 47.908]], "sites_fractional": [["Ga", 0.9934, 0.5004, 0.5849], ["Ga", 0.1682, 0.8363, 0.5815], ["Ga", 0.0016, 0.9981, 0.5868], ["Ga", 0.1586, 0.3263, 0.5865], ["Ga", 0.3228, 0.6622, 0.5858], ["Ga", 0.327, 0.165, 0.5868], ["Ga", 0.4975, 0.4984, 0.5865], ["Ga", 0.6629, 0.8314, 0.5803], ["Ga", 0.4974, 0.0031, 0.5852], ["Ga", 0.6578, 0.3324, 0.5876], ["Ga", 0.8336, 0.67, 0.5859], ["Ga", 0.8304, 0.1748, 0.5871], ["N", 0.163, 0.6653, 0.5704], ["N", 0.3346, 0.0051, 0.5712], ["N", 0.1603, 0.1622, 0.5715], ["N", 0.3287, 0.4971, 0.574], ["N", 0.4945, 0.8302, 0.573], ["N", 0.4919, 0.3313, 0.5723], ["N", 0.6644, 0.6662, 0.5719], ["N", 0.8326, 0.0023, 0.5752], ["N", 0.6638, 0.1697, 0.5723], ["N", 0.8248, 0.4995, 0.5727], ["N", 0.9979, 0.8348, 0.5714], ["N", 0.9983, 0.3357, 0.5723], ["Ga", 0.1659, 0.6657, 0.5307], ["Ga", 0.3343, 0.0023, 0.5311], ["Ga", 0.1665, 0.166, 0.5315], ["Ga", 0.3325, 0.4989, 0.5324], ["Ga", 0.4974, 0.8329, 0.5312], ["Ga", 0.4989, 0.3324, 0.5321], ["Ga", 0.6664, 0.6647, 0.531], ["Ga", 0.8356, 0.0026, 0.5317], ["Ga", 0.6666, 0.1682, 0.532], ["Ga", 0.8315, 0.4992, 0.532], ["Ga", 0.9994, 0.8338, 0.5311], ["Ga", 0.0004, 0.3341, 0.5318], ["N", 0.0, 0.5, 0.5181], ["N", 0.1667, 0.8333, 0.5181], ["N", 0.0, 0.0, 0.5181], ["N", 0.1667, 0.3333, 0.5181], ["N", 0.3333, 0.6667, 0.5181], ["N", 0.3333, 0.1667, 0.5181], ["N", 0.5, 0.5, 0.5181], ["N", 0.6667, 0.8333, 0.5181], ["N", 0.5, 0.0, 0.5181], ["N", 0.6667, 0.3333, 0.5181], ["N", 0.8333, 0.6667, 0.5181], ["N", 0.8333, 0.1667, 0.5181], ["Ga", 0.0, 0.5, 0.4772], ["Ga", 0.1667, 0.8333, 0.4772], ["Ga", 0.0, 0.0, 0.4772], ["Ga", 0.1667, 0.3333, 0.4772], ["Ga", 0.3333, 0.6667, 0.4772], ["Ga", 0.3333, 0.1667, 0.4772], ["Ga", 0.5, 0.5, 0.4772], ["Ga", 0.6667, 0.8333, 0.4772], ["Ga", 0.5, 0.0, 0.4772], ["Ga", 0.6667, 0.3333, 0.4772], ["Ga", 0.8333, 0.6667, 0.4772], ["Ga", 0.8333, 0.1667, 0.4772], ["N", 0.1667, 0.6667, 0.4639], ["N", 0.3333, 1.0, 0.4639], ["N", 0.1667, 0.1667, 0.4639], ["N", 0.3333, 0.5, 0.4639], ["N", 0.5, 0.8333, 0.4639], ["N", 0.5, 0.3333, 0.4639], ["N", 0.6667, 0.6667, 0.4639], ["N", 0.8333, 1.0, 0.4639], ["N", 0.6667, 0.1667, 0.4639], ["N", 0.8333, 0.5, 0.4639], ["N", 0.0, 0.8333, 0.4639], ["N", 1.0, 0.3333, 0.4639], ["Ga", 0.1667, 0.6667, 0.423], ["Ga", 0.3333, 1.0, 0.423], ["Ga", 0.1667, 0.1667, 0.423], ["Ga", 0.3333, 0.5, 0.423], ["Ga", 0.5, 0.8333, 0.423], ["Ga", 0.5, 0.3333, 0.423], ["Ga", 0.6667, 0.6667, 0.423], ["Ga", 0.8333, 1.0, 0.423], ["Ga", 0.6667, 0.1667, 0.423], ["Ga", 0.8333, 0.5, 0.423], ["Ga", 0.0, 0.8333, 0.423], ["Ga", 1.0, 0.3333, 0.423], ["N", 0.0, 0.5, 0.4097], ["N", 0.1667, 0.8333, 0.4097], ["N", 0.0, 0.0, 0.4097], ["N", 0.1667, 0.3333, 0.4097], ["N", 0.3333, 0.6667, 0.4097], ["N", 0.3333, 0.1667, 0.4097], ["N", 0.5, 0.5, 0.4097], ["N", 0.6667, 0.8333, 0.4097], ["N", 0.5, 0.0, 0.4097], ["N", 0.6667, 0.3333, 0.4097], ["N", 0.8333, 0.6667, 0.4097], ["N", 0.8333, 0.1667, 0.4097], ["Ga", 0.0, 0.5, 0.3688], ["Ga", 0.1667, 0.8333, 0.3688], ["Ga", 0.0, 0.0, 0.3688], ["Ga", 0.1667, 0.3333, 0.3688], ["Ga", 0.3333, 0.6667, 0.3688], ["Ga", 0.3333, 0.1667, 0.3688], ["Ga", 0.5, 0.5, 0.3688], ["Ga", 0.6667, 0.8333, 0.3688], ["Ga", 0.5, 0.0, 0.3688], ["Ga", 0.6667, 0.3333, 0.3688], ["Ga", 0.8333, 0.6667, 0.3688], ["Ga", 0.8333, 0.1667, 0.3688], ["N", 0.1667, 0.6667, 0.3554], ["N", 0.3333, 1.0, 0.3554], ["N", 0.1667, 0.1667, 0.3554], ["N", 0.3333, 0.5, 0.3554], ["N", 0.5, 0.8333, 0.3554], ["N", 0.5, 0.3333, 0.3554], ["N", 0.6667, 0.6667, 0.3554], ["N", 0.8333, 1.0, 0.3554], ["N", 0.6667, 0.1667, 0.3554], ["N", 0.8333, 0.5, 0.3554], ["N", 0.0, 0.8333, 0.3554], ["N", 1.0, 0.3333, 0.3554], ["H", 0.3333, 1.0, 0.3342], ["H", 0.1667, 0.1667, 0.3342], ["H", 0.3333, 0.5, 0.3342], ["H", 0.5, 0.8333, 0.3342], ["H", 0.6667, 0.6667, 0.3342], ["H", 0.6667, 0.1667, 0.3342], ["H", 0.8333, 0.5, 0.3342], ["H", 0.0, 0.8333, 0.3342], ["H", 1.0, 0.3333, 0.3342], ["Ga", 0.0018, 0.5001, 0.0011], ["Ga", 0.1678, 0.8343, 0.0003], ["Ga", 0.0027, 0.0, 0.9984], ["Ga", 0.1683, 0.3364, 0.0005], ["Ga", 0.338, 0.666, 0.0017], ["Ga", 0.3404, 0.1668, 0.0015], ["Ga", 0.5009, 0.4946, 0.0005], ["Ga", 0.6739, 0.8367, 0.0014], ["Ga", 0.5006, 0.9957, 0.9987], ["Ga", 0.6734, 0.3359, 0.001], ["Ga", 0.8385, 0.6646, 0.9982], ["Ga", 0.8406, 0.1691, 0.9989], ["N", 0.1713, 0.6691, 0.0129], ["N", 0.3367, 0.999, 0.0137], ["N", 0.1717, 0.1683, 0.0118], ["N", 0.3375, 0.4985, 0.014], ["N", 0.5046, 0.8344, 0.0141], ["N", 0.5039, 0.3327, 0.0148], ["N", 0.6695, 0.6643, 0.0117], ["N", 0.8403, 0.0034, 0.0135], ["N", 0.6688, 0.1638, 0.0117], ["N", 0.8373, 0.5017, 0.0142], ["N", 0.0012, 0.8336, 0.0129], ["N", 0.0034, 0.3341, 0.015], ["Ga", 0.167, 0.667, 0.0541], ["Ga", 0.3341, 0.9996, 0.0542], ["Ga", 0.1669, 0.1668, 0.0535], ["Ga", 0.3337, 0.4993, 0.0545], ["Ga", 0.5008, 0.8342, 0.0544], ["Ga", 0.5006, 0.3334, 0.0548], ["Ga", 0.6674, 0.666, 0.0535], ["Ga", 0.835, 0.0015, 0.054], ["Ga", 0.667, 0.1658, 0.0533], ["Ga", 0.8339, 0.5007, 0.0543], ["Ga", 0.9997, 0.8334, 0.0536], ["Ga", 0.0001, 0.3332, 0.0546], ["N", 0.0, 0.5, 0.0676], ["N", 0.1667, 0.8333, 0.0676], ["N", 0.0, 0.0, 0.0676], ["N", 0.1667, 0.3333, 0.0676], ["N", 0.3333, 0.6667, 0.0676], ["N", 0.3333, 0.1667, 0.0676], ["N", 0.5, 0.5, 0.0676], ["N", 0.6667, 0.8333, 0.0676], ["N", 0.5, 0.0, 0.0676], ["N", 0.6667, 0.3333, 0.0676], ["N", 0.8333, 0.6667, 0.0676], ["N", 0.8333, 0.1667, 0.0676], ["Ga", 0.0, 0.5, 0.1084], ["Ga", 0.1667, 0.8333, 0.1084], ["Ga", 0.0, 0.0, 0.1084], ["Ga", 0.1667, 0.3333, 0.1084], ["Ga", 0.3333, 0.6667, 0.1084], ["Ga", 0.3333, 0.1667, 0.1084], ["Ga", 0.5, 0.5, 0.1084], ["Ga", 0.6667, 0.8333, 0.1084], ["Ga", 0.5, 0.0, 0.1084], ["Ga", 0.6667, 0.3333, 0.1084], ["Ga", 0.8333, 0.6667, 0.1084], ["Ga", 0.8333, 0.1667, 0.1084], ["N", 0.1667, 0.6667, 0.1218], ["N", 0.3333, 1.0, 0.1218], ["N", 0.1667, 0.1667, 0.1218], ["N", 0.3333, 0.5, 0.1218], ["N", 0.5, 0.8333, 0.1218], ["N", 0.5, 0.3333, 0.1218], ["N", 0.6667, 0.6667, 0.1218], ["N", 0.8333, 1.0, 0.1218], ["N", 0.6667, 0.1667, 0.1218], ["N", 0.8333, 0.5, 0.1218], ["N", 0.0, 0.8333, 0.1218], ["N", 1.0, 0.3333, 0.1218], ["Ga", 0.1667, 0.6667, 0.1626], ["Ga", 0.3333, 1.0, 0.1626], ["Ga", 0.1667, 0.1667, 0.1626], ["Ga", 0.3333, 0.5, 0.1626], ["Ga", 0.5, 0.8333, 0.1626], ["Ga", 0.5, 0.3333, 0.1626], ["Ga", 0.6667, 0.6667, 0.1626], ["Ga", 0.8333, 1.0, 0.1626], ["Ga", 0.6667, 0.1667, 0.1626], ["Ga", 0.8333, 0.5, 0.1626], ["Ga", 0.0, 0.8333, 0.1626], ["Ga", 1.0, 0.3333, 0.1626], ["N", 0.0, 0.5, 0.176], ["N", 0.1667, 0.8333, 0.176], ["N", 0.0, 0.0, 0.176], ["N", 0.1667, 0.3333, 0.176], ["N", 0.3333, 0.6667, 0.176], ["N", 0.3333, 0.1667, 0.176], ["N", 0.5, 0.5, 0.176], ["N", 0.6667, 0.8333, 0.176], ["N", 0.5, 0.0, 0.176], ["N", 0.6667, 0.3333, 0.176], ["N", 0.8333, 0.6667, 0.176], ["N", 0.8333, 0.1667, 0.176], ["Ga", 0.0, 0.5, 0.2168], ["Ga", 0.1667, 0.8333, 0.2168], ["Ga", 0.0, 0.0, 0.2168], ["Ga", 0.1667, 0.3333, 0.2168], ["Ga", 0.3333, 0.6667, 0.2168], ["Ga", 0.3333, 0.1667, 0.2168], ["Ga", 0.5, 0.5, 0.2168], ["Ga", 0.6667, 0.8333, 0.2168], ["Ga", 0.5, 0.0, 0.2168], ["Ga", 0.6667, 0.3333, 0.2168], ["Ga", 0.8333, 0.6667, 0.2168], ["Ga", 0.8333, 0.1667, 0.2168], ["N", 0.1667, 0.6667, 0.2302], ["N", 0.3333, 1.0, 0.2302], ["N", 0.1667, 0.1667, 0.2302], ["N", 0.3333, 0.5, 0.2302], ["N", 0.5, 0.8333, 0.2302], ["N", 0.5, 0.3333, 0.2302], ["N", 0.6667, 0.6667, 0.2302], ["N", 0.8333, 1.0, 0.2302], ["N", 0.6667, 0.1667, 0.2302], ["N", 0.8333, 0.5, 0.2302], ["N", 0.0, 0.8333, 0.2302], ["N", 1.0, 0.3333, 0.2302], ["H", 0.3333, 1.0, 0.2515], ["H", 0.1667, 0.1667, 0.2515], ["H", 0.3333, 0.5, 0.2515], ["H", 0.5, 0.8333, 0.2515], ["H", 0.6667, 0.6667, 0.2515], ["H", 0.6667, 0.1667, 0.2515], ["H", 0.8333, 0.5, 0.2515], ["H", 0.0, 0.8333, 0.2515], ["H", 1.0, 0.3333, 0.2515], ["O", 0.1654, 0.1876, 0.6726], ["Ti", 0.3904, 0.3131, 0.7477], ["O", 0.5224, 0.2985, 0.9168], ["O", 0.2113, 0.073, 0.9223], ["O", 0.6248, 0.0451, 0.7903], ["O", 0.9327, 0.7447, 0.7214], ["O", 0.0986, 0.2722, 0.8228], ["O", 0.6658, 0.0929, 0.6659], ["O", 0.2849, 0.1552, 0.6239], ["O", 0.6912, 0.5076, 0.6673], ["O", 0.207, 0.6907, 0.6732], ["O", 0.2629, 0.5539, 0.8187], ["O", 0.4002, 0.9937, 0.6733], ["Si", 0.5156, 0.3237, 0.9501], ["O", 0.1058, 0.5, 0.8685], ["Ti", 0.3554, 0.5112, 0.9382], ["O", 0.8118, 0.3372, 0.7674], ["Ti", 0.9947, 0.1819, 0.7038], ["Ti", 0.511, 0.6599, 0.7345], ["O", 0.2447, 0.2695, 0.7708], ["O", 0.3782, 0.6623, 0.9644], ["O", 0.0069, 0.0047, 0.9607], ["O", 0.873, 0.2927, 0.834], ["O", 0.497, 0.0018, 0.6221], ["Ti", 0.3463, 0.662, 0.6593], ["Ti", 0.5018, 0.9336, 0.7643], ["Si", 0.5715, 0.4282, 0.6432], ["O", 0.393, 0.1695, 0.9629], ["O", 0.9216, 0.1725, 0.6708], ["O", 0.5314, 0.4176, 0.8692], ["O", 0.2185, 0.8933, 0.714], ["Si", 0.0336, 0.9945, 0.9287], ["Si", 0.3772, 0.3703, 0.858], ["O", 0.2632, 0.2202, 0.8719], ["O", 0.9913, 0.5387, 0.6219], ["Si", 0.8158, 0.2166, 0.6559], ["O", 0.0914, 0.4332, 0.7584], ["O", 0.8319, 0.8319, 0.6712], ["Ti", 0.4035, 0.0726, 0.7068], ["O", 0.1788, 0.8411, 0.6191], ["Si", 0.6278, 0.3922, 0.8909], ["O", 0.0237, 0.6161, 0.9089], ["Ti", 0.0914, 0.7384, 0.7019], ["O", 0.1631, 0.3754, 0.9625], ["Si", 0.8113, 0.6191, 0.741], ["O", 0.8307, 0.2207, 0.6229], ["O", 0.26, 0.6137, 0.9128], ["Ti", 0.3251, 0.9851, 0.9425], ["Si", 0.7159, 0.2591, 0.8432], ["O", 0.883, 0.2038, 0.9619], ["Ti", 0.8967, 0.6598, 0.9247], ["O", 0.2904, 0.3524, 0.917], ["Ti", 0.7986, 0.8263, 0.7085], ["O", 0.0171, 0.9872, 0.6311], ["O", 0.5529, 0.7971, 0.7629], ["Ti", 0.1164, 0.6898, 0.6389], ["O", 0.8169, 0.5866, 0.7738], ["O", 0.5691, 0.2361, 0.6988], ["O", 0.0203, 0.3729, 0.9176], ["O", 0.6845, 0.8678, 0.9634], ["Si", 0.9329, 0.2027, 0.8175], ["O", 0.4667, 0.9538, 0.9598], ["O", 0.7727, 0.4794, 0.724], ["O", 0.6994, 0.6736, 0.7381], ["Ti", 0.2609, 0.3774, 0.8008], ["Si", 0.2048, 0.1993, 0.9035], ["O", 0.1186, 0.263, 0.6225], ["Si", 0.1651, 0.5033, 0.7283], ["O", 0.5282, 0.521, 0.624], ["O", 0.1828, 0.865, 0.9618], ["O", 0.6611, 0.36, 0.9638], ["O", 0.3759, 0.3562, 0.8243], ["O", 0.4409, 0.4594, 0.7227], ["Si", 0.1556, 0.1582, 0.6387], ["O", 0.5396, 0.3276, 0.7661], ["O", 0.6978, 0.3136, 0.8739], ["Ti", 0.5326, 0.8104, 0.9443], ["O", 0.5008, 0.8278, 0.6587], ["Si", 0.515, 0.9822, 0.6542], ["O", 0.3239, 0.1903, 0.7185], ["O", 0.9221, 0.0017, 0.7177], ["O", 0.0784, 0.5794, 0.7181], ["O", 0.0225, 0.7663, 0.664], ["Ti", 0.3287, 0.3542, 0.6886], ["Si", 0.0083, 0.3522, 0.9514], ["O", 0.3533, 0.5134, 0.6726], ["O", 0.4645, 0.4357, 0.9615], ["O", 0.5135, 0.6443, 0.9259], ["O", 0.3091, 0.9095, 0.9081], ["O", 0.8448, 0.7235, 0.6222], ["Si", 0.93, 0.2992, 0.7591], ["O", 0.8452, 0.36, 0.6712], ["Si", 0.653, 0.9928, 0.8208], ["O", 0.3506, 0.807, 0.784], ["Ti", 0.4212, 0.6991, 0.7969], ["O", 0.8977, 0.2278, 0.7284], ["O", 0.6191, 0.0871, 0.8427], ["O", 0.9979, 0.4833, 0.9636], ["Ti", 0.7218, 0.3929, 0.6904], ["O", 0.3399, 0.4917, 0.8652], ["O", 0.1563, 0.3673, 0.7106], ["O", 0.0347, 0.1159, 0.9081], ["Ti", 0.3656, 0.7945, 0.8949], ["O", 0.4384, 0.3346, 0.6645], ["O", 0.5576, 0.8229, 0.8211], ["Ti", 0.708, 0.3984, 0.7834], ["O", 0.2779, 0.6473, 0.6239], ["O", 0.5366, 0.8751, 0.9082], ["Si", 0.0927, 0.5221, 0.902], ["O", 0.4078, 0.5422, 0.7792], ["O", 0.4782, 0.0208, 0.7349], ["Si", 0.9297, 0.8249, 0.6471], ["O", 0.9255, 0.199, 0.7835], ["O", 0.7421, 0.5368, 0.9049], ["O", 0.6762, 0.3406, 0.8196], ["O", 0.3367, 0.7327, 0.8591], ["O", 0.6192, 0.3372, 0.6245], ["O", 0.9541, 0.8412, 0.9151], ["O", 0.6128, 0.788, 0.7084], ["Si", 0.2562, 0.5655, 0.8527], ["O", 0.8178, 0.0402, 0.8252], ["O", 0.86, 0.6592, 0.9606], ["O", 0.3287, 0.6229, 0.729]]}, "definitions": "The barrier for holes is the channel's valence edge less the insulator's, and that for electrons is the insulator's conduction edge less the channel's. By our own rule, the glass's valence edge passes over one filled level for every 20 anions, which in oxides usually puts it 0.2 to 0.7 eV under the highest, and with nitrogen can put it further. Its conduction edge passes over up to as many empty levels that are spread over fewer than ten atoms.", "run_times": ["r²SCAN and HSE06 on the channel's crystal (4 atoms): 11 s on 16 vCPUs (Intel Xeon).", "melt, quench and vibrations of the glass with PET-MAD, 6 runs (108 atoms): 1,523 to 1,794 s each on 4 vCPUs (AMD EPYC).", "r²SCAN relaxation of the glass in the DFT code, 6 runs (108 atoms): 120 to 545 s each on 16 vCPUs (AMD EPYC, Intel Xeon).", "levels of the glass in the DFT code, once with HSE06 and twice with dielectric-dependent PBE0, 6 runs (108 atoms): 301 to 599 s each on 16 vCPUs (AMD EPYC, Intel Xeon).", "melt and quench of the insulator on the channel with PET-MAD, 10 runs (291 atoms): 601 to 1,738 s each on 16 vCPUs (AMD EPYC, Intel Xeon).", "r²SCAN relaxation of the stack in the DFT code, 10 runs (381 atoms): 398 to 721 s each on 16 vCPUs (AMD EPYC, Intel Xeon)."]}